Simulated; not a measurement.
{"material": "amorphous SiO₂/largely crystalline HfO₂ with an oxide layer of 50% B and 50% Pa, at 3.6×10¹⁴ cations/cm²", "family": "thinner and thicker dipole layers between amorphous silica and largely crystalline hafnia", "design": {"dopant": "Pa", "codopant": "B", "share": 50, "cations": 4}, "added_cations_1e14_per_cm2": {"B": 1.81, "Pa": 1.81}, "method": "Learned potentials made this structure. NEP89 quenched the two films, and PET-MAD relaxed them, and then, with every mass set to 25 u, melted the middle of the stack at 5000 K, held it at 3200 K for 4.5 ps, cooled it to 1400 K in 9 ps and then to 100 K, and relaxed it. r²SCAN at 500 eV (PAW, Γ point, dipole correction) then relaxed it for up to 12 steps, towards 0.12 eV/Å. Atoms tagged 0 stayed where the potentials put them, and those tagged 2 moved as one body. The undoped stacks' and crystalline oxides' values were calculated beforehand in the DFT code, with the same PAW files. A threshold shift is the vacuum step of a blank, which is the same stack with a layer of HfO₂, less this stack's. The blank's layer has as many cations as this one. What HSE06 adds to the blank is taken from a blank with eight. No cell was tested for whether bonds still join the silica to the hafnia.", "check_against_measurements": "At this dose the method failed its check. With La, Al and Y, mean shifts from the blank were 0.165 V off, where predicting no shift gives 0.166, though the three came out in the measured order. From the stack with no layer, which wasn't the check's zero, they were 0.05 V off. The measured values were interpolated or scaled from other doses, and the other elements and quantities are unchecked at this one. No measured shift was compared for B. No measured shift was compared for Pa.", "limits": "There is no silicon channel, gate metal or fixed charge, and the layer was put at the interface by hand. The potentials have no explicit long-range electrostatics. PET-MAD's energies favour large dipoles more than r²SCAN's do, so it probably exaggerates differences between layers. The slab's free faces can set its gap. The melt's height is fixed by an assumed volume for each oxide, which the added thickness mostly repeats.", "note": "This is one small glass. Its step scatters from glass to glass by 0.6 to 1.2 V, depending on the layer, so only the mean of many is a prediction. A state's shares are as the DFT code divides it among the atoms, and another division would give other shares.", "zero_of_the_shifts": "The blank only adds HfO₂ to HfO₂, which should shift nothing, yet its vacuum step lies 0.21 ± 0.05 V from that of the stack with no layer, for an unknown cause. So the zero of these shifts is unsure by about that much, and those from the blank were mostly more negative than the measured ones.", "threshold_shift_of_all_cells_V": {"mean": -0.231, "standard_error": 0.065, "cells": 126, "mean_from_the_stack_with_no_layer": -0.014}, "r2SCAN": {"vacuum_step_hafnia_less_silica_eV": -1.069, "slab_gap_eV": 2.724, "highest_filled_state_shares": {"O": 0.92, "Si": 0.01, "Hf": 0.04, "B": 0.02, "Pa": 0.01}, "lowest_empty_state_shares": {"O": 0.09, "Si": 0.0, "Hf": 0.0, "B": 0.0, "Pa": 0.91}, "threshold_shift_V": -0.664, "largest_force_left_eV_per_angstrom": 0.117, "dopants": {"B": {"effective_coordination_number": 2.99, "oxygen_bond_angstrom": 1.38, "share_of_its_oxygens_on_Si": 0.4, "share_of_its_oxygens_on_Hf": 0.4}, "Pa": {"effective_coordination_number": 5.26, "oxygen_bond_angstrom": 2.14, "share_of_its_oxygens_on_Si": 0.55, "share_of_its_oxygens_on_Hf": 0.64}}, "Si_O_Si_bridges": 39, "oxygens_on_one_Si": 19, "O_O_bonds": 0}, "structure_from_the_learned_potentials": {"cell_angstrom": [10.5, 10.5, 28.0], "elements": "O O O O Si O O Si Si Si O O Si O O O O Si Si O O O O O Si Si O Si O O O O O Si Si Si O Si Si Si Si O O O O O O Si O O O O O O O O O O Si Si Si O O Si O O Si O O O Si O O O O O Hf O O Hf O O O O Hf O O O O O O O Hf O Hf O Hf O O Hf O O Hf Hf Hf Hf O Hf Hf O O Hf O O Hf O O O O O O Hf Hf O Hf O O O O O Hf Hf Hf O O Hf O Hf O O Hf O O O B O Pa O O O O O O O B Pa", "tags": "101101000001100010010001011001010111111110001101100101011110111010010001211112222122122111112211122211121112211212122121211121121212222212211222111111111111", "positions_angstrom": [[1.321, 6.316, 11.232], [8.428, 9.501, 7.556], [1.246, 2.637, 9.704], [1.548, 5.744, 13.949], [6.46, 1.243, 6.079], [7.729, 6.142, 11.144], [7.334, 5.438, 5.796], [0.918, 10.482, 6.593], [5.293, 10.36, 8.324], [8.407, 6.592, 6.254], [3.147, 2.494, 6.162], [9.836, 5.359, 12.508], [7.335, 7.685, 11.144], [2.041, 4.934, 6.132], [6.105, 4.55, 8.046], [6.341, 0.931, 7.672], [5.258, 0.023, 9.934], [0.314, 2.493, 8.406], [7.405, 8.448, 8.251], [2.829, 8.846, 9.967], [0.814, 1.424, 7.316], [8.409, 8.034, 5.424], [5.873, 8.886, 7.863], [4.672, 5.246, 10.237], [0.693, 5.272, 7.0], [5.806, 10.012, 14.853], [4.952, 1.195, 12.088], [3.574, 0.929, 6.207], [9.287, 2.164, 8.799], [5.189, 2.718, 9.843], [3.861, 0.274, 7.683], [2.114, 1.256, 14.777], [2.281, 0.068, 5.695], [1.338, 9.267, 9.402], [0.615, 6.385, 12.74], [9.384, 4.182, 17.52], [5.569, 5.156, 12.713], [0.607, 6.523, 9.757], [8.736, 2.2, 10.38], [8.98, 5.144, 11.149], [2.067, 6.446, 15.33], [7.872, 6.982, 7.747], [10.147, 10.115, 5.645], [5.003, 0.852, 5.409], [5.702, 7.471, 11.177], [0.275, 8.106, 9.803], [0.218, 3.897, 7.665], [5.72, 1.443, 10.697], [0.827, 6.501, 16.437], [9.927, 5.966, 6.229], [1.153, 6.205, 8.228], [3.617, 6.915, 12.202], [7.592, 0.254, 5.419], [0.094, 7.86, 13.236], [3.555, 4.084, 8.173], [7.345, 1.398, 10.636], [6.703, 4.137, 14.48], [8.369, 3.69, 10.886], [1.028, 1.582, 10.937], [6.264, 4.364, 6.414], [4.852, 6.068, 11.612], [1.062, 0.132, 10.211], [9.82, 5.554, 9.833], [4.898, 4.13, 9.086], [9.938, 1.688, 11.362], [6.743, 2.852, 5.964], [3.355, 4.049, 6.547], [10.186, 2.683, 17.205], [0.94, 9.397, 7.797], [4.732, 4.597, 5.859], [8.635, 9.6, 5.946], [7.621, 8.536, 9.823], [4.397, 9.497, 20.775], [2.532, 7.93, 15.003], [3.067, 5.651, 16.43], [7.384, 10.132, 14.524], [1.427, 2.537, 18.39], [7.166, 0.751, 22.535], [1.868, 9.496, 20.569], [0.626, 2.498, 22.157], [7.165, 7.754, 22.547], [10.294, 9.798, 15.438], [7.165, 4.246, 22.541], [4.722, 4.252, 22.584], [4.272, 0.804, 17.076], [4.722, 7.746, 22.586], [4.401, 2.5, 20.77], [8.237, 9.493, 17.131], [8.333, 0.834, 18.983], [5.659, 4.282, 18.833], [0.416, 4.54, 18.331], [8.313, 3.863, 18.798], [5.87, 2.498, 22.164], [9.644, 9.497, 20.778], [4.339, 4.186, 17.286], [8.483, 7.47, 15.228], [6.803, 2.332, 18.462], [4.724, 0.75, 22.586], [7.117, 6.006, 20.586], [5.869, 9.497, 22.167], [2.98, 4.449, 18.864], [2.969, 7.744, 18.891], [3.493, 1.83, 13.509], [0.62, 5.998, 22.16], [1.776, 9.809, 14.879], [9.248, 0.794, 17.166], [8.864, 5.844, 17.665], [3.282, 7.748, 21.055], [5.865, 5.999, 22.167], [0.486, 8.006, 18.504], [5.663, 0.568, 18.615], [8.53, 7.75, 21.068], [8.168, 7.785, 18.978], [7.115, 9.499, 20.582], [6.903, 5.942, 18.486], [4.399, 6.0, 20.767], [9.978, 4.252, 22.588], [2.566, 9.934, 12.976], [1.919, 7.751, 22.533], [5.595, 9.678, 16.479], [9.646, 6.002, 20.774], [1.834, 6.119, 18.356], [6.676, 9.257, 18.406], [3.067, 0.732, 18.927], [3.285, 4.249, 21.052], [2.882, 2.601, 17.08], [7.715, 1.846, 16.775], [1.872, 2.5, 20.569], [2.69, 9.94, 16.704], [1.919, 4.245, 22.526], [1.909, 9.543, 18.521], [3.287, 0.748, 21.052], [8.533, 4.25, 21.067], [9.979, 0.75, 22.587], [9.648, 2.502, 20.774], [0.624, 9.496, 22.159], [0.556, 0.599, 18.271], [8.536, 0.749, 21.064], [1.919, 0.746, 22.523], [5.754, 7.506, 18.288], [8.892, 8.89, 13.984], [1.869, 6.004, 20.573], [9.976, 7.746, 22.591], [7.121, 2.504, 20.58], [7.22, 4.48, 15.707], [6.332, 5.133, 16.586], [9.521, 7.741, 17.016], [4.392, 3.553, 14.029], [2.113, 1.954, 12.033], [4.749, 0.794, 14.889], [5.336, 2.52, 16.98], [8.518, 4.179, 16.038], [5.157, 9.076, 13.647], [7.9, 8.518, 12.347], [5.53, 4.275, 13.778], [3.986, 9.014, 11.856]]}, "structure_after_r2SCAN": {"cell_angstrom": [10.5, 10.5, 28.0], "elements": "O O O O Si O O Si Si Si O O Si O O O O Si Si O O O O O Si Si O Si O O O O O Si Si Si O Si Si Si Si O O O O O O Si O O O O O O O O O O Si Si Si O O Si O O Si O O O Si O O O O O Hf O O Hf O O O O Hf O O O O O O O Hf O Hf O Hf O O Hf O O Hf Hf Hf Hf O Hf Hf O O Hf O O Hf O O O O O O Hf Hf O Hf O O O O O Hf Hf Hf O O Hf O Hf O O Hf O O O B O Pa O O O O O O O B Pa", "tags": "101101000001100010010001011001010111111110001101100101011110111010010001211112222122122111112211122211121112211212122121211121121212222212211222111111111111", "positions_angstrom": [[1.28, 6.231, 11.161], [8.428, 9.501, 7.556], [1.22, 2.623, 9.718], [1.475, 5.615, 13.805], [6.46, 1.243, 6.079], [7.539, 5.957, 10.958], [7.334, 5.438, 5.796], [0.918, 10.482, 6.593], [5.293, 10.36, 8.324], [8.407, 6.592, 6.254], [3.147, 2.494, 6.162], [9.693, 5.559, 12.443], [7.27, 7.527, 11.068], [2.041, 4.934, 6.132], [6.105, 4.55, 8.046], [6.341, 0.931, 7.672], [5.258, 0.027, 9.928], [0.314, 2.493, 8.406], [7.405, 8.448, 8.251], [2.871, 8.76, 9.812], [0.814, 1.424, 7.316], [8.409, 8.034, 5.424], [5.873, 8.886, 7.863], [4.616, 5.242, 10.208], [0.693, 5.272, 7.0], [5.746, 9.859, 14.692], [4.898, 1.199, 12.063], [3.574, 0.929, 6.207], [9.287, 2.164, 8.799], [5.197, 2.723, 9.841], [3.861, 0.274, 7.683], [1.971, 0.948, 14.666], [2.281, 0.068, 5.695], [1.367, 9.234, 9.368], [0.596, 6.399, 12.658], [9.213, 3.928, 17.262], [5.249, 5.094, 12.745], [0.562, 6.522, 9.719], [8.745, 2.136, 10.377], [8.919, 5.141, 11.082], [2.07, 6.322, 15.152], [7.872, 6.982, 7.747], [10.147, 10.115, 5.645], [5.003, 0.852, 5.409], [5.642, 7.404, 11.178], [0.275, 8.115, 9.815], [0.218, 3.897, 7.665], [5.706, 1.452, 10.703], [0.828, 6.544, 16.232], [9.927, 5.966, 6.229], [1.153, 6.205, 8.228], [3.493, 6.98, 12.05], [7.592, 0.254, 5.419], [0.26, 7.931, 13.213], [3.555, 4.084, 8.173], [7.328, 1.381, 10.642], [6.609, 3.884, 14.203], [8.493, 3.617, 10.944], [1.016, 1.534, 10.918], [6.264, 4.364, 6.414], [4.71, 6.044, 11.59], [1.201, 0.098, 10.205], [9.738, 5.604, 9.77], [4.898, 4.13, 9.086], [9.921, 1.509, 11.317], [6.743, 2.852, 5.964], [3.355, 4.049, 6.547], [10.013, 2.419, 17.013], [0.94, 9.397, 7.797], [4.732, 4.597, 5.859], [8.635, 9.6, 5.946], [7.571, 8.49, 9.828], [4.187, 9.223, 20.534], [2.673, 7.732, 14.749], [2.952, 5.42, 16.235], [7.331, 10.034, 14.39], [1.262, 2.297, 18.15], [6.956, 0.476, 22.293], [1.658, 9.221, 20.327], [0.416, 2.223, 21.916], [6.955, 7.479, 22.305], [10.191, 9.595, 15.373], [6.955, 3.972, 22.3], [4.512, 3.977, 22.342], [4.079, 0.504, 16.898], [4.512, 7.471, 22.344], [4.191, 2.225, 20.528], [8.078, 9.227, 16.918], [8.129, 0.561, 18.74], [5.457, 4.03, 18.579], [0.247, 4.352, 17.982], [8.137, 3.616, 18.546], [5.66, 2.224, 21.922], [9.434, 9.222, 20.536], [4.164, 3.884, 17.015], [8.473, 7.28, 15.017], [6.622, 2.056, 18.228], [4.514, 0.475, 22.344], [6.907, 5.732, 20.344], [5.659, 9.223, 21.925], [2.781, 4.143, 18.619], [2.798, 7.495, 18.661], [3.363, 1.681, 13.502], [0.41, 5.724, 21.918], [1.65, 9.49, 14.641], [9.079, 0.543, 16.925], [8.651, 5.584, 17.374], [3.072, 7.473, 20.813], [5.655, 5.724, 21.925], [0.291, 7.706, 18.402], [5.467, 0.275, 18.413], [8.32, 7.475, 20.827], [7.983, 7.503, 18.739], [6.905, 9.225, 20.34], [6.711, 5.653, 18.231], [4.189, 5.725, 20.525], [9.768, 3.977, 22.347], [2.584, 9.882, 12.809], [1.709, 7.476, 22.291], [5.473, 9.42, 16.262], [9.436, 5.727, 20.532], [1.705, 5.877, 18.136], [6.503, 8.993, 18.175], [2.857, 0.469, 18.692], [3.075, 3.974, 20.81], [2.691, 2.331, 16.827], [7.55, 1.621, 16.544], [1.662, 2.226, 20.327], [2.516, 9.621, 16.501], [1.709, 3.97, 22.284], [1.681, 9.284, 18.293], [3.077, 0.474, 20.811], [8.323, 3.975, 20.825], [9.769, 0.475, 22.345], [9.438, 2.227, 20.533], [0.414, 9.221, 21.917], [0.357, 0.333, 18.053], [8.326, 0.474, 20.822], [1.709, 0.471, 22.281], [5.598, 7.234, 17.993], [8.832, 8.788, 13.905], [1.659, 5.73, 20.332], [9.766, 7.472, 22.349], [6.911, 2.229, 20.338], [7.115, 4.185, 15.445], [6.205, 4.79, 16.329], [9.362, 7.49, 16.897], [4.225, 3.438, 14.141], [2.038, 1.968, 12.043], [4.655, 0.599, 14.748], [5.143, 2.204, 16.8], [8.418, 3.903, 15.758], [5.179, 8.966, 13.435], [7.971, 8.233, 12.273], [5.342, 4.126, 13.724], [3.997, 9.017, 11.687]]}, "run_times": ["melt and quench of 2 cells with the learned potential PET-MAD, 64 runs (156 atoms): 2,902 to 4,770 s each on 4 vCPUs (AMD EPYC).", "r²SCAN relaxation, 127 runs (156 atoms): 248 to 3,036 s each on 16 vCPUs (AMD EPYC, Intel Xeon).", "HSE06 single point, 4 runs (156 atoms): 382 to 562 s each on 16 vCPUs (AMD EPYC)."]}